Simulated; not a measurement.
{"formula": "Ag2PbF6", "space_group": "P-1", "property": "relaxed structure and formation energy", "method": {"name": "r²SCAN+rVV10", "program": "dft", "known_error": "On layered crystals in our tests, it missed measured formation enthalpies by 0.08 eV per atom and volumes by 1.9% on average; but in 131 F-rich crystals, r²SCAN+rVV10, mostly without a U, made every volume smaller than the measured one, by 6% on average. Its competing phases and elements may have used any of our builds. Put on one zero, their energies agreed within 0.13 meV per atom in nine of ten, but about one magnetic run in fifty ended in another state."}, "notes": ["A learned potential took the relaxation's first steps, and DFT finished it. No distortion of lower symmetry was looked for, except any that an order of spins or orbitals brings, so the crystal may be unstable against one.", "The values with spin–orbit coupling rest on a further run, with no atom moved and the spins started along c. All the others leave it out. In our tests on four compounds of Pb, formation energies lay 0.12 eV per atom below measured enthalpies on average without the coupling, and 0.03 below with it.", "The hull is built from a list of measured and predicted phases of these elements, in the same method. Most of those were relaxed by a learned potential and then loosely by DFT, which in a few left the potential's cell as it was.", "In our tests the cohesive energies of 22 transition metals missed by 0.4 eV per atom on average, and a compound carries its elements' errors in proportion.", "Without spin–orbit coupling, which lowers free atoms of Tl, Pb, Bi and Po, the cohesive energy is too high.", "A label such as F1 counts that element's sites, in the structure's order.", "The formation energy is relative to fcc Ag, fcc Pb and F₂ molecules.", "Its gap is called direct or indirect in the zone of the magnetic cell, which is twice as large as the crystal's primitive cell and folds its bands.", "Without a U, the gap in r²SCAN+rVV10 of a compound with moments on an open d shell can be several times too narrow.", "r²SCAN+rVV10 can choose the wrong magnetic order, or give one to a crystal that really has none."], "values": {"formation_energy_eV_per_atom": -1.704, "energy_above_hull_meV_per_atom": 62, "cohesive_energy_eV_per_atom": 3.34, "band_gap_eV": 0.86, "gap_is_direct": false, "least_direct_gap_eV": 0.88, "density_g_per_cm3": 6.5, "volume_Å3_per_atom": 15.23, "magnetic_order": "antiferromagnetic", "kind_of_order_is_decided_in_this_method": true, "net_moment_μB_per_formula_unit": 0.0, "formation_energy_with_spin_orbit_eV_per_atom": -1.664, "band_gap_with_spin_orbit_eV": 0.83, "dimensions_of_bonding": 2, "is_polar": false, "nearest_neighbours_Å": {"Ag–F": 2.05, "Pb–F": 2.39}, "neighbours": {"Ag": "6 F (4 at 2.05 to 2.10 and 2 at 2.65 to 2.66 Å) [distorted AgF₆ trigonal prism; 1 more F at 3.13 Å]", "Pb": "8 F (6 at 2.39 to 2.54 and 2 at 2.91 Å)", "F1": "2 Ag at 2.09 and 2.10 Å (170° apart) and 1 Pb at 2.91 Å", "F2": "2 Ag at 2.05 and 2.65 Å and 1 Pb at 2.39 Å", "F3": "2 Ag at 2.09 and 2.66 Å and 2 Pb at 2.48 and 2.54 Å"}, "shortest_distances_of_other_pairs_Å": {"Ag–Ag": 3.38, "Ag–Pb": 3.7}, "lowest_mixture_of_other_formulas": [{"formula": "AgPbF4", "space_group": "I4/mcm", "share_of_atoms": 0.667, "formation_energy_eV_per_atom": -1.978, "structure_is_from": "Alexandria"}, {"formula": "AgF2", "space_group": "Pbca", "share_of_atoms": 0.333, "formation_energy_eV_per_atom": -1.343, "structure_is_from": "the Materials Project"}], "energy_above_that_mixture_meV_per_atom": 62}, "structure": {"cell": {"a": 4.168, "b": 5.409, "c": 6.709, "alpha": 111.01, "beta": 100.98, "gamma": 93.81}, "sites": [["Ag", "2i", 0.438, 0.2947, 0.6788], ["Pb", "1a", 0, 0, 0], ["F", "2i", 0.0578, 0.7265, 0.3048], ["F", "2i", 0.3365, 0.2569, 0.3565], ["F", "2i", 0.4767, 0.7502, 0.0189]], "relaxed_in": "r²SCAN+rVV10", "before_relaxation": {"source": "a calculated one from the Alexandria database", "space_group": "C2/m", "cell": {"a": 11.571, "b": 4.213, "c": 7.812, "beta": 121.16}, "sites": [["Ag", "4i", 0.1819, 0, 0.6195], ["Pb", "2a", 0, 0, 0], ["F", "4i", 0.0176, 0, 0.3208], ["F", "4i", 0.3037, 0, 0.3747], ["F", "4i", 0.357, 0, 0.9095]]}}, "notes_on_the_results": {"notes": ["The crystal's relaxation began in space group C2/m with 9 atoms in the primitive cell, and didn't keep that symmetry.", "Through its 6 F, Ag shares edges with 2 Ag and 3 Pb, and corners with 2 Ag (Ag–F–Ag 170°) and 2 Pb. Through its 8 F, Pb shares edges with 6 Ag and 2 Pb, and corners with 4 Ag.", "The strongest bonds, judged by their lengths, form layers, and the shortest contact between those is Ag–F at 2.65 Å. The longer bonds between the layers would make it count as three-dimensional if all were about 0.1 Å shorter, so calling it layered says little about how firmly the layers hold.", "Another structure of this formula, one from Alexandria in space group P2_1/c, lies 18 meV per atom below the crystal. That structure has a formation energy of −1.722 eV per atom and 13.6 Å³ per atom, and is listed with 18 atoms in its primitive cell. On its own mesh of k-points, that structure's gap is 0.7 eV in r²SCAN+rVV10 (a full calculation, which looks between those k-points, may find it up to 1 eV narrower, or closed)."]}, "run_times": {"relaxation_and_ground_state": ["The learned potential PET-MAD, first guess at the structure, which DFT may not use (9 atoms): 11 s on 4 vCPUs (Intel Xeon).", "r²SCAN+rVV10 single point, 14 runs (9 atoms): from 7 s (120 k-points, light settings) to 37 s (120 k-points, spin-polarised, light settings) on 4 vCPUs (Intel Xeon), summing to 4.2 min.", "r²SCAN+rVV10 single point, 27 runs: from 6 s (9 atoms, 192 k-points, spin-polarised, light settings) to 27 s (18 atoms, 96 k-points, spin-polarised, light settings) on 16 vCPUs, summing to 6.1 min.", "r²SCAN+rVV10 relaxation, 16 runs: from 11 s (9 atoms, 120 k-points, spin-polarised, 2 steps) to 99 s (18 atoms, 80 k-points, spin-polarised, 17 steps) on 16 vCPUs, summing to 11 min.", "r²SCAN+rVV10 single point with band energies, 3 runs (18 atoms, spin-polarised): from 15 s (48 k-points, bands at 15 k-points) to 54 s (150 k-points, bands at 260 k-points) on 16 vCPUs (Intel Xeon), summing to 1.9 min.", "r²SCAN+rVV10+SOC single point with band energies (18 atoms, 48 k-points, bands at 15 k-points): 69 s on 16 vCPUs (Intel Xeon).", "Together these used 5.6 vCPU-hours."]}}